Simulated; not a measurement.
{"formula": "Pd3PtIn4", "space_group": "R3", "property": "relaxed structure and formation energy", "method": {"name": "r²SCAN", "program": "our DFT code", "known_error": "On alloys and other crystals with few anions or none in our tests, it missed measured formation enthalpies by 0.05 eV per atom and volumes by 1.5% on average. Its competing phases and elements may have used any of our builds. Put on one zero, their energies agreed within 0.13 meV per atom in nine of ten, but about one magnetic run in fifty ended in another state."}, "notes": ["A learned potential took the relaxation's first steps, and DFT finished it. No distortion of lower symmetry was looked for, except any that an order of spins or orbitals brings, so the crystal may be unstable against one.", "The values with spin–orbit coupling rest on a further run, with no atom moved. All the others leave it out. In our tests on six compounds, our DFT code and VASP differed by 0.01 eV per atom on average in the coupling's effect on the formation energy.", "The hull is built from a list of measured and predicted phases of these elements, in the same method. Most of those were relaxed by a learned potential and then loosely by DFT, which in a few left the potential's cell as it was.", "In our tests the cohesive energies of 22 transition metals missed by 0.4 eV per atom on average, and a compound carries its elements' errors in proportion.", "The states at the Fermi level are averaged over about 0.1 eV.", "A label such as In1 counts that element's sites, in the structure's order.", "The formation energy is relative to fcc Pd (ferromagnetic in r²SCAN, unlike the real metal; the moments lower that metal by about 10 meV per Pd atom), fcc Pt and tetragonal In.", "Our list of phases has no other structure of this formula, so none was compared."], "structure": {"cell": {"a": 7.416, "c": 9.015}, "sites": [["Pd", "9b", 0.029, 0.7668, 0], ["Pt", "3a", 0, 0, 0.5303], ["In", "3a", 0, 0, 0.225], ["In", "9b", 0.1053, 0.3945, 0.4337]], "relaxed_in": "r²SCAN", "before_relaxation": {"source": "a calculated one from the Open Quantum Materials Database", "space_group": "R3", "cell": {"a": 7.449, "c": 9.07}, "sites": [["Pd", "9b", 0.0302, 0.7668, 0], ["Pt", "3a", 0, 0, 0.53], ["In", "3a", 0, 0, 0.225], ["In", "9b", 0.1054, 0.395, 0.4344]]}}, "values": {"formation_energy_eV_per_atom": -0.571, "energy_above_hull_meV_per_atom": 25, "cohesive_energy_eV_per_atom": 4.02, "band_gap_eV": 0.0, "states_at_fermi_level_per_eV_per_atom": 0.3, "unenhanced_sommerfeld_coefficient_mJ_per_K2_per_mol_of_atoms": 0.72, "density_g_per_cm3": 11.3, "volume_Å3_per_atom": 17.89, "magnetic_order": "none", "formation_energy_with_spin_orbit_eV_per_atom": -0.56, "band_gap_with_spin_orbit_eV": 0.0, "states_at_fermi_level_with_spin_orbit_per_eV_per_atom": 0.3, "dimensions_of_bonding": 3, "is_polar": true, "nearest_neighbours_Å": {"Pd–In": 2.74, "Pt–In": 2.75}, "neighbours": {"Pd": "7 In at 2.74 to 2.88 Å, 4 Pd (2 at 3.20 and 2 at 3.22 Å) and 2 Pt at 3.23 and 3.24 Å", "Pt": "7 In (1 at 2.75, 3 at 2.76 and 3 at 2.84 Å) and 6 Pd (3 at 3.23 and 3 at 3.24 Å)", "In1": "6 Pd (3 at 2.74 and 3 at 2.88 Å), 1 Pt at 2.75 Å and 6 In (3 at 3.23 and 3 at 3.25 Å)", "In2": "5 Pd at 2.75 to 2.86 Å, 2 Pt at 2.76 and 2.84 Å and 6 In (3 at 3.23 and 3 at 3.25 Å)"}, "lowest_mixture_of_other_formulas": [{"formula": "Pd13In9", "space_group": "P-3m1", "share_of_atoms": 0.635, "formation_energy_eV_per_atom": -0.588, "structure_is_by_analogy": true}, {"formula": "PtIn2", "space_group": "Fm-3m", "share_of_atoms": 0.346, "formation_energy_eV_per_atom": -0.608, "structure_is_from": "the Materials Project"}, {"formula": "PtIn", "space_group": "P6_3/mmc", "share_of_atoms": 0.019, "formation_energy_eV_per_atom": -0.626, "structure_is_from": "OQMD"}], "energy_above_that_mixture_meV_per_atom": 25}, "notes_on_the_results": {"notes": ["The relaxed crystal is itself among the listed phases, one from OQMD.", "No lower state came from starting with parallel spins."]}, "run_times": {"relaxation_and_ground_state": ["The learned potential PET-MAD, first guess at the structure, which DFT may not use (8 atoms): 10 s on 4 vCPUs (AMD EPYC).", "Our DFT code, r²SCAN single point, 5 runs (8 atoms): from 11 s (250 k-points, light settings) to 32 s (648 k-points) on 4 vCPUs (AMD EPYC), summing to 99 s.", "Our DFT code, r²SCAN relaxation (8 atoms, 250 k-points, 4 steps): 10 s on 16 vCPUs (AMD EPYC).", "Our DFT code, r²SCAN single point with band energies (8 atoms, 324 k-points, bands at 266 k-points): 18 s on 16 vCPUs (AMD EPYC).", "Our DFT code, r²SCAN single point with density of states (8 atoms, 128 k-points, 1,024-point k-mesh for the density of states): 11 s on 16 vCPUs (AMD EPYC).", "Our DFT code, r²SCAN+SOC single point with density of states (8 atoms, 128 k-points, 1,024-point k-mesh for the density of states): 33 s on 16 vCPUs (AMD EPYC).", "Together these used 26 vCPU-minutes."]}}